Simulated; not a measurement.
{"formula": "Ag4MnCl7", "space_group": "P1", "property": "band gap", "method": {"name": "HSE06, without phonons or spin–orbit coupling", "program": "dft", "known_error": "In our tests HSE06 left no gap in two magnets that are measured to have one of about 1 eV or more."}, "notes": ["The calculation keeps the crystal's symmetry, so it could miss a gap that needs orbitals or charges to order, or atoms to pair.", "The remaining notes are on the crystal's structure and ground state.", "r²SCAN+U can choose the wrong magnetic order, or give one to a crystal that really has none."], "caution": "The crystal's structure or ground state is in some doubt; see the notes after the results.", "structure": {"cell": {"a": 3.713, "b": 6.531, "c": 11.716, "alpha": 77.83, "beta": 84.14, "gamma": 74.25}, "sites": [["Ag", "1a", 0, 0, 0], ["Ag", "1a", 0.0338, 0.3917, 0.2276], ["Ag", "1a", 0.452, 0.2815, 0.5737], ["Ag", "1a", 0.7196, 0.8326, 0.4069], ["Mn", "1a", 0.7244, 0.604, 0.8408], ["Cl", "1a", 0.0863, 0.0684, 0.4815], ["Cl", "1a", 0.1145, 0.88, 0.7864], ["Cl", "1a", 0.3351, 0.3215, 0.8934], ["Cl", "1a", 0.3567, 0.5885, 0.3403], ["Cl", "1a", 0.6446, 0.6812, 0.0447], ["Cl", "1a", 0.6834, 0.1238, 0.191], ["Cl", "1a", 0.8153, 0.5262, 0.6316]], "relaxed_in": "r²SCAN+U (U = 1.7 eV on Mn)", "starting_structure": "a calculated one from the Alexandria database"}, "values": {"band_gap_eV": 0.0, "sizes_of_the_largest_moments_within_atomic_spheres_μB": {"Mn": 4.47}}, "ground_state": {"method": "r²SCAN+U", "program": "dft", "energy_above_hull_meV_per_atom": 23, "band_gap_eV": 0.0, "magnetic_order": "antiferromagnetic", "kind_of_order_is_decided_in_this_method": false}, "notes_on_the_results": {"notes": ["The remaining notes are on the crystal's structure and ground state.", "The crystal's relaxation began in space group Cm with 12 atoms in the primitive cell, and didn't keep that symmetry.", "The magnetic order is undecided, since the lowest states are too close to rank with confidence.", "The ground state's Fermi level lies about 0.2 eV below a gap of about 2.5 eV, with 2 holes between them for every 24 atoms.", "The crystal comes out as a metal with its U, which suits insulators: a U favours moments, and an order of charges or orbitals that would open a gap can be missed."]}, "run_times": {"this_property": ["HSE06 single point with band energies, 2 runs (24 atoms, 24 k-points, bands at 11 k-points, spin-polarised): 2.7 to 3.5 min each on 32 vCPUs (Intel Xeon).", "PBEsol+U single point, 2 runs (24 atoms, 6 k-points, spin-polarised): 20 to 32 s each on 4 vCPUs (Intel Xeon).", "PBEsol+U search for the lowest filling of the orbitals (24 atoms, 6 k-points, spin-polarised, light settings): 42 s on 4 vCPUs (Intel Xeon).", "Together these used 3.4 vCPU-hours."]}}